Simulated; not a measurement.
{"formula": "La3AsO6", "space_group": "Cmc2_1", "property": "orbital make-up of the electronic states", "method": {"name": "r²SCAN, with Löwdin's projections of the states", "program": "our DFT code", "known_error": "In our tests on 61 crystals, our DFT code and VASP agreed within 0.05 eV on a centre and 1 point on a share nine times in ten, but another choice of orbitals often changes a share by 10 to 60% of itself, and typically moves a centre by 0.1 eV, or by 0.3 for an early metal's d and 0.7 for a metal's p."}, "notes": ["Our DFT code projects the states on free atoms' orbitals, made orthogonal by Löwdin's method, and our own script averages over energy, so counts and shares are approximate.", "A shell's centre is the mean energy of the middle 80% of its filled states, over all its element's atoms, and its marks are the means around their 10% and 90% points. Its count includes its share of the bonds, so a formally empty shell has one too.", "What a shell has below the lowest energy that is counted, as in the 2s bands of N, O and F, is left out, so its count can be short.", "Energies are from the valence-band top, and states are counted down to −12 eV, or −17 for As 4s. A shell may have gaps between its marks, so its centre is a mean and needn't be a level. Weight in a distant band can pull a mark far out, and the centre too.", "The shares of the highest filled and the lowest empty state are means over any states that are degenerate with them. Those within 0.3 eV can differ, since a flatter band nearby can outweigh that state.", "The rest of the states lies in shells that aren't named, such as most elements' outer s, or in no orbital, as between the atoms. Most metals' empty p shells aren't projected on, so their neighbours' counts and shares take in part of that weight.", "The d shell of La is wide enough to take in part of the neighbours' states, so its weight in the filled states can be too high.", "The f shell of La is empty in the free atom, so its count is mixed in from other states, and its weight in the filled states depends much on the projection.", "r²SCAN puts the empty f levels of La too low, so their share of the lowest empty states can be too high.", "The remaining notes are on the crystal's structure and ground state.", "The gap in r²SCAN is typically 20 to 30% too narrow, by our tests."], "values": {"filled_shells": {"La 5d": {"electrons_per_atom": 1.1, "centre_eV": -2.61, "lower_mark_eV": -4.4, "upper_mark_eV": -1.4}, "La 4f": {"electrons_per_atom": 0.2, "centre_eV": -1.74, "lower_mark_eV": -3.2, "upper_mark_eV": -0.7}, "As 4s": {"electrons_per_atom": 1.3, "centre_eV": -7.17, "lower_mark_eV": -9.4, "upper_mark_eV": -0.1}, "As 4p": {"electrons_per_atom": 1.7, "centre_eV": -3.99, "lower_mark_eV": -5.1, "upper_mark_eV": -0.4}, "O 2p": {"electrons_per_atom": 4.8, "centre_eV": -2.38, "lower_mark_eV": -4.6, "upper_mark_eV": -1.0}}, "shares_within_0.3_eV_of_the_valence_band_top_percent": {"O 2p": 63, "As 4s": 14, "As 4p": 13, "La 5d": 3, "La 4f": 2, "the rest": 4}, "shares_within_0.3_eV_of_the_conduction_band_bottom_percent": {"La 5d": 37, "As 4p": 22, "La 4f": 15, "O 2p": 12, "the rest": 15}, "shares_of_the_highest_filled_state_percent": {"O 2p": 66, "As 4s": 14, "As 4p": 12, "La 5d": 3, "La 4f": 2, "the rest": 3}, "shares_of_the_lowest_empty_state_percent": {"La 5d": 39, "As 4p": 22, "La 4f": 14, "O 2p": 9, "the rest": 16}}, "structure": {"cell": {"a": 9.345, "b": 11.714, "c": 6.206}, "sites": [["La", "4a", 0, 0.0998, 0], ["La", "8b", 0.197, 0.3913, 0.0396], ["As", "4a", 0, 0.3267, 0.5965], ["O", "4a", 0, 0.2814, 0.1247], ["O", "4a", 0, 0.4549, 0.7615], ["O", "8b", 0.1455, 0.2498, 0.7169], ["O", "8b", 0.1626, 0.0107, 0.2707]], "relaxed_in": "r²SCAN", "starting_structure": "a calculated one from the Alexandria database"}, "ground_state": {"method": "r²SCAN", "program": "our DFT code", "energy_above_hull_meV_per_atom": 43, "magnetic_order": "none"}, "run_times": {"this_property": ["Our DFT code, r²SCAN single point with density of states (20 atoms, 4×4×4 k-mesh, 576-point k-mesh for the density of states): 68 s on 16 vCPUs (AMD EPYC)."]}}